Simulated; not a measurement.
{"formula": "ScPSe2S2", "space_group": "P-1", "property": "orbital make-up of the electronic states", "method": {"name": "r²SCAN+rVV10, with Löwdin's projections of the states", "program": "our DFT code", "known_error": "In our tests on 61 crystals, our DFT code and VASP agreed within 0.05 eV on a centre and 1 point on a share nine times in ten, but another choice of orbitals often changes a share by 10 to 60% of itself, and typically moves a centre by 0.1 eV, or by 0.3 for an early metal's d and 0.7 for a metal's p."}, "notes": ["Our DFT code projects the states on free atoms' orbitals, made orthogonal by Löwdin's method, and our own script averages over energy, so counts and shares are approximate.", "A shell's centre is the mean energy of the middle 80% of its filled states, over all its element's atoms, and its marks are the means around their 10% and 90% points. Its count includes its share of the bonds, so a formally empty shell has one too.", "Energies are from the valence-band top, and states are counted down to −17 eV. A shell may have gaps between its marks, so its centre is a mean and needn't be a level. Weight in a distant band can pull a mark far out, and the centre too.", "The shares of the highest filled and the lowest empty state are means over any states that are degenerate with them. Those within 0.3 eV can differ, since a flatter band nearby can outweigh that state.", "The rest of the states lies in shells that aren't named, such as most elements' outer s, or in no orbital, as between the atoms. Most metals' empty p shells aren't projected on, so their neighbours' counts and shares take in part of that weight.", "The d shell of Sc is wide enough to take in part of the neighbours' states, so its weight in the filled states can be too high.", "These states are calculated without spin–orbit coupling, which would split Se 4p.", "The remaining notes are on the crystal's structure and ground state.", "The gap in r²SCAN+rVV10 is typically 20 to 30% too narrow, by our tests."], "caution": "The crystal's structure or ground state is in some doubt; see the notes after the results.", "values": {"filled_shells": {"Sc 3d": {"electrons_per_atom": 1.6, "centre_eV": -2.26, "lower_mark_eV": null, "upper_mark_eV": -0.6}, "P 3p": {"electrons_per_atom": 2.9, "centre_eV": null, "lower_mark_eV": null, "upper_mark_eV": -4.0}, "Se 4p": {"electrons_per_atom": 4.5, "centre_eV": -2.3, "lower_mark_eV": -5.5, "upper_mark_eV": -0.5}, "S 3p": {"electrons_per_atom": 4.6, "centre_eV": -2.6, "lower_mark_eV": -5.9, "upper_mark_eV": -0.8}}, "shares_within_0.3_eV_of_the_valence_band_top_percent": {"Se 4p": 62, "S 3p": 28, "Sc 3d": 6, "P 3p": 1, "the rest": 3}, "shares_within_0.3_eV_of_the_conduction_band_bottom_percent": {"Sc 3d": 50, "S 3p": 14, "Se 4p": 12, "P 3p": 1, "the rest": 23}, "shares_of_the_highest_filled_state_percent": {"Se 4p": 63, "S 3p": 28, "Sc 3d": 6, "P 3p": 1, "the rest": 2}, "shares_of_the_lowest_empty_state_percent": {"Sc 3d": 47, "S 3p": 14, "Se 4p": 12, "P 3p": 1, "the rest": 26}}, "structure": {"cell": {"a": 6.383, "b": 6.67, "c": 6.83, "alpha": 82.58, "beta": 88.45, "gamma": 81.6}, "sites": [["Sc", "2i", 0.203, 0.198, 0.0677], ["P", "2i", 0.3126, 0.7703, 0.8135], ["Se", "2i", 0.0793, 0.0497, 0.7362], ["Se", "2i", 0.4077, 0.7773, 0.1217], ["S", "2i", 0.1184, 0.5535, 0.793], ["S", "2i", 0.4242, 0.255, 0.3565]], "relaxed_in": "r²SCAN+rVV10", "starting_structure": "a calculated one from the Open Quantum Materials Database"}, "ground_state": {"method": "r²SCAN+rVV10", "program": "our DFT code", "energy_above_hull_meV_per_atom": 14, "magnetic_order": "none"}, "notes_on_the_results": {"notes": ["Part of P 3p lies far down, among the s bands, which pull its lower mark down to −13.1 eV, and can pull its centre too, which comes out at −7.28 eV, so neither is given as a value.", "Part of Sc 3d lies far down, among the s bands, which pull its lower mark down to −8.9 eV, so that isn't given as a value.", "The remaining notes are on the crystal's structure and ground state.", "Another structure of this formula, one from OQMD in space group P-1 too but with its atoms arranged differently, lies 9 meV per atom below the crystal."]}, "run_times": {"this_property": ["Our DFT code, r²SCAN+rVV10 single point with density of states (12 atoms, 4×4×4 k-mesh, 648-point k-mesh for the density of states): 58 s on 16 vCPUs (Intel Xeon)."]}}